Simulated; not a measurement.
{"formula": "TiPdIn", "space_group": "P6_3/mmc", "property": "plasma frequency and Fermi velocity", "method": {"name": "r²SCAN", "program": "The DFT code and BoltzTraP2 26.3.1", "known_error": "In our tests on 28 metals, its plasma frequencies missed the measured ones by 13% in the median and were mostly too high, most of all in the magnets Fe and FeSn, at 1.7 and 2.6 times the measured."}, "notes": ["BoltzTraP2 interpolated the bands from 226 irreducible k-points. The sums over the Fermi surface are at 300 K, without spin–orbit coupling, averaged over magnetic domains. The plasma frequency is Drude's, unscreened. All electrons are taken to have one mean free path λ, which isn't calculated. Correlations that make electrons heavier are left out.", "These are the figures of the magnetic order that is given, and can change much with that order."], "caution": "The crystal's structure or ground state is in some doubt; see the notes after the results.", "values": {"plasma_frequency_eV": 2.32, "rms_fermi_velocity_1e5_m_per_s": 2.4, "resistivity_times_mean_free_path_1e-16_ohm_m2": 24.1, "lowest_plasma_frequency_eV": 2.11, "highest_plasma_frequency_eV": 2.69, "resistivity_times_mean_free_path_along_best_axis_1e-16_ohm_m2": 17.5, "resistivity_times_mean_free_path_along_worst_axis_1e-16_ohm_m2": 29.8}, "structure": {"cell": {"a": 4.621, "c": 5.642}, "sites": [["Ti", "2a", 0, 0, 0], ["Pd", "2c", "1/3", "2/3", 0.25], ["In", "2d", "1/3", "2/3", 0.75]], "relaxed_in": "r²SCAN", "starting_structure": "a calculated one from the Alexandria database"}, "ground_state": {"method": "r²SCAN", "program": "dft", "energy_above_hull_meV_per_atom": 10, "magnetic_order": "antiferromagnetic"}, "notes_on_the_results": {"notes": ["The plasma frequency is 2.11 eV in the ab plane and 2.69 along c, with a root mean square of 2.32. On their own k-mesh, these sums have 0.62 states per eV and atom at the Fermi level.", "The resistivity times λ is 29.8 × 10⁻¹⁶ Ω m² in the ab plane and 17.5 along c, with a harmonic mean of 24.1.", "The remaining notes are on the crystal's structure and ground state.", "Only some starts reach its moments, and DFT often gives such a metal moments that the real one lacks, so this one's may not be real.", "In its magnetic order, a distortion shifts atoms by up to 0.03 Å, which is averaged out in the structure that is given."]}, "run_times": {"this_property": ["r²SCAN single point with band energies, 7 runs (24 atoms, 432 k-points, spin-polarised): from 3.5 min (bands at 36 k-points) to 8.2 min (bands at 226 k-points) on 16 vCPUs (AMD EPYC), summing to 38 min.", "BoltzTraP2, band interpolation and Boltzmann transport, 3 runs (24 atoms): from 3 s (28 bands, 36 irreducible k-points) to 6 s (30 bands, 226 irreducible k-points) on 4 vCPUs (AMD EPYC), summing to 13 s.", "Together these used 10 vCPU-hours."]}}